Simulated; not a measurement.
{"formula": "LaScO3", "space_group": "Pnma", "property": "a calculation that gave no result", "of": {"calculation": "a search for hops in a learned potential", "settings": {"ion": "La", "by": "interstitial"}}, "method": {"name": "a search for hops in a learned potential, for the crystal as relaxed in r²SCAN", "program": "UPET 0.3.1, and the DFT code"}, "notes": ["The remaining notes are on the crystal's structure and ground state.", "The gap in r²SCAN is typically 20 to 30% too narrow, by our tests."], "structure": {"cell": {"a": 5.796, "b": 8.097, "c": 5.678}, "sites": [["La", "4c", 0.0438, 0.25, 0.4891], ["Sc", "4a", 0, 0, 0], ["O", "4c", 0.4679, 0.25, 0.598], ["O", "8d", 0.2042, 0.5522, 0.7043]], "relaxed_in": "r²SCAN", "starting_structure": "a measured one from the Crystallography Open Database"}, "ground_state": {"method": "r²SCAN", "program": "dft", "energy_above_hull_meV_per_atom": 0, "magnetic_order": "none"}, "notes_on_the_results": {"notes": ["No barrier is given for interstitial La, since the search in the learned potential failed to reach the saddle of a hop that may decide the barrier, and a second search, in PET-OMat, gave no sound path either. So DFT had no sound path to calculate. The search ran in the learned potential PET-MAD, in a supercell of 80 atoms that repeats every 11.4 Å, with the crystal's lattice held. The interstitial and its saddles were then relaxed again in a cell of 320 atoms (16.2 Å), whose energies are given. The potential has no notion of charge. The interstitial can rest in several forms. Form A is at (0.19, 0.75, 0.35), with 6 O at 2.26 to 2.49 Å, 1 more O at 2.99 Å and 4 Sc at 3.02 to 3.14 Å. Form B, which is 0.57 eV higher, is a pair of La atoms 2.73 Å apart that share one La site. Form C, which is 0.60 eV higher, is a pair of La atoms 2.69 Å apart that share one La site. Energies are counted from the interstitial's lowest form. The interstitial's lowest hops are one from form B to form C, of 0.77 Å in the ab plane, with its saddle at 0.71 eV; one from form C to form C, in which 3 atoms move together, by 2.18, 1.46 and 1.46 Å, at 0.78 eV (0.99 in the smaller cell); one from form B to form C, in which 3 atoms move together, by 1.70, 1.46 and 1.38 Å, at 1.02 eV; one from form B to form C, in which 3 atoms move together, by 1.66, 1.38 and 1.29 Å, at 1.02 eV; one from form B to form B, in which 3 atoms move together, by 1.38, 1.38 and 1.36 Å, at 1.03 eV. Of 32 candidate hops, 20 were followed to a saddle, and 5 of those proved to be several hops in a row. As the potential relaxes them, without DFT, the hops that it followed to a saddle cross the crystal along b at 0.78 eV, which fails a check and may be far off. That figure doesn't count as a value. Halfway along, and roughly relaxed by the potential in the smaller cell, 2 hops whose saddles weren't reached lie at 0.69 eV and 0.71 eV. The search broke down there, so that is no result. Their bands had their highest images at 28.61 eV and 1.58 eV when given up, which is no result either. The search was then repeated with PET-OMat as the potential. As the potential relaxes them, without DFT, the hops that it followed to a saddle cross the crystal along a at 0.79 eV, which fails a check and may be far off. That figure doesn't count as a value. Halfway along, and roughly relaxed by the potential in the smaller cell, 2 hops whose saddles weren't reached lie at 0.02 eV and 0.24 eV. The search broke down there, so that is no result. One of their bands had its highest image at 2.33 eV when given up, which is no result either. Every barrier, place, length and energy here, but the perfect crystal's, comes from structures that the learned potential relaxed and DFT didn't. Fixed settings of the search for hops, unless a run says otherwise: BFGS relaxes the defect's forms to 0.015 eV/Å or for 150 steps, whichever comes first. A band starts with 5 to 9 images between its ends, and has springs of 1 eV/Å² and the improved tangent. FIRE moves it to 0.3 eV/Å or for 25 steps, and then, with its top image climbing and looser limits for the others, to 0.04 eV/Å or for 80 steps. A band that passes a resting place is split there. A top image that hasn't settled is then moved on its own, by BFGS. A hop is given up if its ends relax to other places, if over 0.12 eV/Å is left on its top image, or if an atom jumps over 2.2 Å between images. In a larger cell BFGS relaxes each form and saddle to 0.01 eV/Å or for 110 steps, with a saddle kept from moving along its band. Any band still running 120 minutes into the search is stopped, and so is any relaxation at 180 minutes. Within one search, any second potential only recalculates the energies, with no atom moved, and its figures aren't given here."]}, "run_times": {"this_calculation": ["The learned potential PET-MAD, relaxations and nudged elastic bands for an interstitial's hops (81 atoms, at least 20 paths, minima and saddles relaxed again with 321 atoms): 82 min on 16 vCPUs (Intel Xeon).", "The learned potential PET-OMat, relaxations and nudged elastic bands for an interstitial's hops (81 atoms, at least 15 paths, minima and saddles relaxed again with 321 atoms): 58 min on 16 vCPUs (AMD EPYC).", "Together these used 37 vCPU-hours."]}}